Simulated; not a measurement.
{"formula": "ZrSeS", "space_group": "P3m1", "property": "relaxed structure and ground state", "method": {"name": "revPBE+D3", "program": "dft", "in_general": "The crystal is relaxed with density functional theory in a plane-wave PAW code, using revPBE+D3, with spin. That is revPBE, a GGA functional, with the D3(BJ) correction for dispersion forces. DFT starts from a learned potential's guess (PET-MAD or PET-OMat) where that lies near the starting structure, and from the starting structure too where the guess goes far. A few collinear magnetic orders are tried wherever a moment survives, and the relaxation keeps the starting symmetry unless such an order lowers it. All this is at 0 K, for perfectly ordered crystals, without zero-point energy, spin–orbit coupling or a Hubbard U.", "caveats": ["Real crystals have S and Se mixed at random. This is an ordered model, with S on one side of each layer and Se on the other."]}, "values": {"volume_Å3_per_atom": 22.24, "density_g_per_cm3": 5.03, "formation_energy_eV_per_atom": -1.482, "band_gap_eV": 0.26, "least_direct_gap_eV": 1.12, "magnetic_order": "none"}, "structure": {"cell": {"a": 3.661, "c": 5.75}, "sites": [["Zr", "1a", 0, 0, 0], ["Se", "1b", "1/3", "2/3", 0.2872], ["S", "1c", "2/3", "1/3", 0.7535]], "relaxed_in": "revPBE+D3", "starting_structure": "a calculated one from the Materials Project", "before_relaxation": {"space_group": "P3m1", "cell": {"a": 3.75, "c": 6.235}, "sites": [["Zr", "1a", 0, 0, 0], ["Se", "1b", "1/3", "2/3", 0.2591], ["S", "1c", "2/3", "1/3", 0.7784]]}}, "notes_on_the_results": {"notes": ["Relaxed ZrSeS: space group P3m1, 3 atoms in the primitive cell, 22.24 Å³ per atom, 5.03 g/cm³", "Neighbours: Zr has 3 S at 2.54 Å and 3 Se at 2.68 Å [ZrS₃Se₃ octahedron]. Se has 3 Zr at 2.68 Å. S has 3 Zr at 2.54 Å. The shortest Zr–Zr distance is 3.66 Å.", "The strongest bonds, judged by their lengths, form layers, and the shortest contact between those is Se–S at 3.41 Å.", "Formation energy: −1.482 eV per atom, from hcp Zr (space group P6_3/mmc), trigonal Se (space group P3_121) and orthorhombic S₈ (space group Fddd).", "Magnetism: no moments survive from a start with parallel spins.", "Band gap (revPBE+D3): 0.26 eV, indirect, from Γ to L. The least direct gap is 1.12 eV, at Γ."]}, "run_times": {"this_calculation": ["revPBE+D3 single point, 4 runs (3 atoms): from 4 s (240 k-points, spin-polarised, light settings) to 5 s (800 k-points) on 4 vCPUs (AMD EPYC), summing to 18 s.", "revPBE+D3 relaxation, 3 runs (3 atoms): from 6 s (320 k-points, 6 steps) to 9 s (700 k-points, 6 steps) on 4 vCPUs (AMD EPYC), summing to 23 s.", "revPBE+D3 single point with band energies, 3 runs (3 atoms, 450 k-points): from 3 s (bands at 15 k-points) to 6 s (bands at 255 k-points) on 4 vCPUs (AMD EPYC), summing to 14 s.", "s-dftd3, D3 dispersion energies at several volumes (3 atoms): 1 s on 4 vCPUs (Intel Xeon).", "Together these used 3.7 vCPU-minutes."]}}